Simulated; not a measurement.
{"formula": "ZnSn2O5", "space_group": "Cmcm", "property": "spin–orbit splittings at the band edges", "method": {"name": "r²SCAN with spin–orbit coupling", "program": "dft", "known_error": "In our tests on 11 semiconductors with no atom heavier than tellurium, r²SCAN's split-off energies were typically 5% under the measured ones (in Carrier and Wei, arXiv:cond-mat/0403409), while its gaps are usually too narrow, and its spin splittings have had only one test against measurement (Sakano et al., arXiv:1205.3005)."}, "notes": ["The bands, and so the gap, were made self-consistent with spin–orbit coupling, with no atom moved.", "The crystal has an inversion, which with time reversal keeps every level twofold, so no band's spins are split.", "Coordinates of k are in the reciprocal axes of the conventional cell.", "The remaining notes are on the crystal's structure and ground state.", "The gap of an oxide of Zn, Cd, In or tetravalent Sn in r²SCAN is often half the real one."], "structure": {"cell": {"a": 3.937, "b": 10.326, "c": 10.28}, "sites": [["Zn", "4c", 0, 0.1823, 0.25], ["Sn", "8f", 0, 0.1368, 0.567], ["O", "4c", 0, 0.7752, 0.25], ["O", "8f", 0, 0.0513, 0.1135], ["O", "8f", 0, 0.3076, 0.06]], "relaxed_in": "r²SCAN", "starting_structure": "a calculated one from the Alexandria database"}, "values": {"r²SCAN_gap_without_the_coupling_eV": 1.63, "r²SCAN_gap_with_the_coupling_eV": 1.63, "valence_top_at": "near k = (0.22, 1, 0)", "conduction_bottom_at": "Γ", "valence_spin_splitting_meV": 0, "valence_spin_splitting_coefficient_α_eV_Å": 0, "conduction_spin_splitting_meV": 0, "conduction_spin_splitting_coefficient_α_eV_Å": 0}, "ground_state": {"method": "r²SCAN", "program": "dft", "energy_above_hull_meV_per_atom": 85, "magnetic_order": "none"}, "notes_on_the_results": {"notes": ["Without the coupling, neither edge is a threefold level that lies clear of the other bands, so no split-off energy is given."]}, "run_times": {"this_property": ["r²SCAN+SOC single point with band energies (16 atoms, 48 k-points, with a search for the band edges over many further k-points): 14 s on 16 vCPUs (AMD EPYC)."]}}